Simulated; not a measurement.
{"formula": "CaCu4Sn2", "space_group": "I4/mcm", "property": "electric field gradients and quadrupole couplings", "method": {"name": "r²SCAN", "program": "dft", "known_error": "In our tests on 74 crystals, 83 quadrupole couplings of various elements lay typically 10% from the measured ones, and within 25% four times in five, though small ones can be far off."}, "notes": ["The gradients are for atoms at rest. Vzz is the tensor's principal value of largest size. A coupling is the size of eQVzz/h, for the isotope's tabulated quadrupole moment Q (Stone, IAEA, INDC(NDS)-0833, 2021).", "Spin–orbit coupling is left out, which can move the gradients at and beside Sn. In our tests it moved some heavy elements' by next to nothing, and Bi's in Bi₂Se₃ by over half."], "caution": "Some of these results are doubtful; see the notes after them.", "structure": {"cell": {"a": 8.026, "c": 7.739}, "sites": [["Ca", "4a", 0, 0, 0.25], ["Cu", "16l", 0.1368, 0.6368, 0.1629], ["Sn", "8h", 0.3384, 0.8384, 0]], "relaxed_in": "r²SCAN", "starting_structure": "a calculated one from the Alexandria database"}, "values": {"sites": {"Ca": {"Vzz_1e21_V_per_m2": 3.37, "asymmetry": 0.0, "isotope": "43Ca", "quadrupole_coupling_size_MHz": 3.32, "highest_NQR_line_MHz": 0.712}, "Cu": {"Vzz_1e21_V_per_m2": -2.13, "asymmetry": 0.37, "Vzz_axis": "at 23° to its shortest bond (to Cu)", "isotope": "63Cu", "quadrupole_coupling_size_MHz": 11.3, "highest_NQR_line_MHz": 5.8}, "Sn": {"Vzz_1e21_V_per_m2": -8.44, "asymmetry": 0.56}}}, "ground_state": {"method": "r²SCAN", "program": "dft", "energy_above_hull_meV_per_atom": 24, "magnetic_order": "none"}, "notes_on_the_results": {"notes": ["At Cu, a coarser mesh of k-points changes the gradient by 15%.", "By Löwdin's projections, Cu's d orbitals hold 9.77 electrons, and dxy + dx²−y² − (dxz + dyz)/2 − dz² is +0.02, with z along the axis of Vzz. These counts move charge from anions to cations, so they compare only between sites with like neighbours, and to about 0.03 electron. A positive imbalance makes Vzz more positive, but uneven p orbitals, which aren't counted, often outweigh it.", "At Ca and Sn, a coarser mesh of k-points may change the gradient by up to a quarter, or by 0.04 × 10²¹ V/m² where it is small."]}, "run_times": {"this_property": ["r²SCAN single point with electric field gradients (14 atoms, 768 k-points): 12 s on 16 vCPUs (AMD EPYC).", "r²SCAN single point with electric field gradients (14 atoms, 7×7×7 k-mesh): 58 s on 4 vCPUs (Intel Xeon).", "r²SCAN single point (14 atoms, 7×7×7 k-mesh): 60 s on 4 vCPUs (Intel Xeon).", "Together these used 11 vCPU-minutes."]}}